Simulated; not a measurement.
{"formula": "Cs2Te", "space_group": "Pnma", "property": "electronic permittivity and Born charges", "method": {"name": "HSE06 perturbation theory, with the ions held, on the structure from r²SCAN+rVV10", "program": "dft", "known_error": "In our tests of HSE06 on 19 crystals without moments, the electronic permittivity was typically 2% from the measured one, and at worst 35% too low."}, "notes": ["The indices and the reflectance, at normal incidence, hold well below the gap and above the vibrations, and the polarisability is by Clausius and Mossotti's relation. A single permittivity is a mean over directions, and the single index and the reflectance follow from the mean electronic permittivity. The principal indices are listed lowest first, and the birefringence is their spread.", "Tensors have x along a and y in the plane of a and b, and a Born tensor is that of the atom at its site's listed position, with a row for each direction of the field. An element's sites are numbered in the structure's order.", "The structure's stability wasn't tested in HSE06.", "The values leave out spin–orbit coupling.", "The remaining notes are on the crystal's structure and ground state.", "The gap in r²SCAN+rVV10 is typically 20 to 30% too narrow, by our tests.", "With spin–orbit coupling a gap in r²SCAN+rVV10 is usually too narrow, so it needn't be nearer the real one than the gap without."], "caution": "Some of these results are doubtful; see the notes after them.", "structure": {"cell": {"a": 8.351, "b": 6.056, "c": 11.527}, "sites": [["Cs", "4c", 0.0289, 0.25, 0.2012], ["Cs", "4c", 0.1921, 0.25, 0.5755], ["Te", "4c", 0.233, 0.25, 0.8969]], "relaxed_in": "r²SCAN+rVV10", "starting_structure": "a calculated one from the Materials Project"}, "values": {"electronic_permittivity": 4.05, "refractive_index": 2.01, "principal_refractive_indices": [1.98, 2.023, 2.033], "birefringence": 0.052, "reflectance_below_the_gap": 0.113, "electronic_polarisability_Å3_per_formula_unit": 17.5, "electronic_permittivity_tensor": [[3.92, 0, 0], [0, 4.09, 0], [0, 0, 4.13]], "born_charges_e": [{"site": "Cs1", "mean": 1.25, "tensor": [[1.06, 0, 0.05], [0, 1.42, 0], [0.05, 0, 1.28]]}, {"site": "Cs2", "mean": 1.08, "tensor": [[1.17, 0, -0.05], [0, 0.98, 0], [-0.07, 0, 1.09]]}, {"site": "Te", "mean": -2.33, "tensor": [[-2.23, 0, 0.05], [0, -2.39, 0], [-0.01, 0, -2.37]]}]}, "ground_state": {"method": "r²SCAN+rVV10", "program": "dft", "energy_above_hull_meV_per_atom": 0, "magnetic_order": "none"}, "notes_on_the_results": {"notes": ["Those differ slightly, which adds to the error of any difference between the runs, and can by itself fail a check.", "The field's k-mesh was a little too coarse. So HSE06's response is corrected by two thirds of the change that r²SCAN shows from that mesh to a converged one, since HSE06's electronic permittivity changed by about that share in our tests. Uncorrected, the mean electronic permittivity is 4.02."]}, "run_times": {"this_property": ["HSE06 single point (12 atoms, 12 k-points): 19 s on 16 vCPUs (AMD EPYC).", "HSE06 DFPT permittivity and Born charges with their ground state (12 atoms, 12 k-points): 12 min on 32 vCPUs (Intel Xeon).", "r²SCAN DFPT permittivity and Born charges with their ground state (12 atoms, 12 k-points): 1.9 min on 16 vCPUs (Intel Xeon).", "r²SCAN DFPT permittivity and Born charges with their ground state (12 atoms, 36 k-points, further k-points of its own for the field's response): 33 s on 16 vCPUs (AMD EPYC).", "Together these used 7.4 vCPU-hours."]}}